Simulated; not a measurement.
{"series": "Exchange of Me in SiMe2Z2 with HF, in the gas", "what_changes": "the ligand Z, which stays", "about": "These values are gathered from the members' own records, and the series may have further members that aren't given here. A pair of members is compared in the methods that have both. The methods disagree on it if two put it in opposite orders, each by more than any stated margin, and it's otherwise too close to tell if one is within that margin. Signs are counted likewise. A percentage is null where the mean size is within the margin. Agreement between methods doesn't show that they're right.", "quantities": [{"quantity": "the reaction's enthalpy at 298 K, in kJ/mol", "methods_and_checks": ["Single points, in Gaussian bases, on PBE0-D3(BJ) structures, with shared vibrational and spin–orbit terms. CCSD(T) is in a triple-zeta basis, with MP2's correction to quadruple zeta. A member may never have been made. The check that follows covers only the members that are marked as within it. On 30 measured exchange enthalpies (nearly all the mean, per ligand, of replacing all of a centre's halides, methyls or hydrides with HF or water), ωB97M-V is off by a mean of 5 kJ/mol (11%), and passes the marks that were set beforehand."], "members": [{"member": "SiH2Me2 (Z = H)", "note": "It's within the check.", "ωB97M-V": -137.6, "PBE0-D3(BJ)": -128.2, "r²SCAN-D4": -141.2, "ωB97M(2)": -138.0, "CCSD(T)": -138.8}, {"member": "SiMe2Cl2 (Z = Cl)", "note": "It's within the check.", "ωB97M-V": -133.9, "PBE0-D3(BJ)": -124.7, "r²SCAN-D4": -140.1, "ωB97M(2)": -134.1, "CCSD(T)": -135.5}, {"member": "SiMe2(NMe2)2 (Z = NMe2, dimethylamido)", "note": "It's within the check.", "ωB97M-V": -165.2, "PBE0-D3(BJ)": -156.1, "r²SCAN-D4": -170.7, "ωB97M(2)": -165.4, "CCSD(T)": -165.9}, {"member": "SiMe2(OMe)2 (Z = OMe, methoxo)", "note": "It's within the check.", "ωB97M-V": -156.3, "PBE0-D3(BJ)": -148.0, "r²SCAN-D4": -161.9, "ωB97M(2)": -156.4, "CCSD(T)": -158.3}], "agreement": {"margin": 4.0, "all methods": {"on_each_member's_sign": {"agree": 4, "disagree": 0}, "on_each_pair's_order": {"agree": 5, "disagree": 0, "too_close_to_tell": 1}}, "PBE0-D3(BJ) against ωB97M-V": {"on_each_member's_sign": {"agree": 4, "disagree": 0}, "on_each_pair's_order": {"agree": 5, "disagree": 0, "too_close_to_tell": 1}, "mean_difference": 9.0, "mean_absolute_difference_as_percent_of_the_mean_size": 6.1, "mean_absolute_difference_in_changes_between_members_as_percent_of_their_mean_size": 3.0}, "r²SCAN-D4 against ωB97M-V": {"on_each_member's_sign": {"agree": 4, "disagree": 0}, "on_each_pair's_order": {"agree": 5, "disagree": 0, "too_close_to_tell": 1}, "mean_difference": -5.22, "mean_absolute_difference_as_percent_of_the_mean_size": 3.5, "mean_absolute_difference_in_changes_between_members_as_percent_of_their_mean_size": 7.0}, "ωB97M(2) against ωB97M-V": {"on_each_member's_sign": {"agree": 4, "disagree": 0}, "on_each_pair's_order": {"agree": 5, "disagree": 0, "too_close_to_tell": 1}, "mean_difference": -0.225, "mean_absolute_difference_as_percent_of_the_mean_size": 0.2, "mean_absolute_difference_in_changes_between_members_as_percent_of_their_mean_size": 0.8}, "CCSD(T) against ωB97M-V": {"on_each_member's_sign": {"agree": 4, "disagree": 0}, "on_each_pair's_order": {"agree": 5, "disagree": 0, "too_close_to_tell": 1}, "mean_difference": -1.38, "mean_absolute_difference_as_percent_of_the_mean_size": 0.9, "mean_absolute_difference_in_changes_between_members_as_percent_of_their_mean_size": 3.8}}}, {"quantity": "the saddle point's enthalpy over the separate reactants at 298 K, in kJ/mol", "methods_and_checks": ["Single points, in Gaussian bases, on PBE0-D3(BJ) structures, with shared vibrational and spin–orbit terms. CCSD(T) is in a triple-zeta basis, with MP2's correction to quadruple zeta. A member may never have been made. The check that follows covers only the members that are marked as within it. A check on 9 measured activation energies (of β-hydride elimination from alkyls of B, Al and Ga, and of the decay of SiH4, Si2H6 and GeH4) missed its marks, as only 5 gave a saddle in PBE0. With ωB97M-V added for such saddles, 9 of the same cases give one, and ωB97M-V is off by a mean of 10 kJ/mol (6.3%), and most on Si2H6, whose saddle lies under its products. Its changes between like molecules are 83% off, and too few are clear for a verdict. Any complex of the two reactants isn't calculated here. Where a Lewis acid meets a base such as NH3 or H2O, the barrier from their complex can be higher by 100 kJ/mol or more."], "members": [{"member": "SiH2Me2 (Z = H)", "ωB97M-V": 139.6, "PBE0-D3(BJ)": 134.3, "r²SCAN-D4": 124.1, "ωB97M(2)": 148.1, "CCSD(T)": 153.4}, {"member": "SiMe2Cl2 (Z = Cl)", "ωB97M-V": 151.1, "PBE0-D3(BJ)": 146.2, "r²SCAN-D4": 135.3, "ωB97M(2)": 160.3, "CCSD(T)": 165.5}, {"member": "SiMe2(NMe2)2 (Z = NMe2, dimethylamido)", "ωB97M-V": 130.6, "PBE0-D3(BJ)": 128.5, "r²SCAN-D4": 114.6, "ωB97M(2)": 138.0, "CCSD(T)": 143.7}, {"member": "SiMe2(OMe)2 (Z = OMe, methoxo)", "ωB97M-V": 126.2, "PBE0-D3(BJ)": 122.5, "r²SCAN-D4": 109.4, "ωB97M(2)": 134.6, "CCSD(T)": 139.8}], "agreement": {"margin": 4.0, "all methods": {"on_each_member's_sign": {"agree": 4, "disagree": 0}, "on_each_pair's_order": {"agree": 5, "disagree": 0, "too_close_to_tell": 1}}, "PBE0-D3(BJ) against ωB97M-V": {"on_each_member's_sign": {"agree": 4, "disagree": 0}, "on_each_pair's_order": {"agree": 6, "disagree": 0}, "mean_difference": -4.0, "mean_absolute_difference_as_percent_of_the_mean_size": 2.9, "mean_absolute_difference_in_changes_between_members_as_percent_of_their_mean_size": 12.9}, "r²SCAN-D4 against ωB97M-V": {"on_each_member's_sign": {"agree": 4, "disagree": 0}, "on_each_pair's_order": {"agree": 6, "disagree": 0}, "mean_difference": -16.0, "mean_absolute_difference_as_percent_of_the_mean_size": 11.7, "mean_absolute_difference_in_changes_between_members_as_percent_of_their_mean_size": 4.9}, "ωB97M(2) against ωB97M-V": {"on_each_member's_sign": {"agree": 4, "disagree": 0}, "on_each_pair's_order": {"agree": 5, "disagree": 0, "too_close_to_tell": 1}, "mean_difference": 8.38, "mean_absolute_difference_as_percent_of_the_mean_size": 6.1, "mean_absolute_difference_in_changes_between_members_as_percent_of_their_mean_size": 6.6}, "CCSD(T) against ωB97M-V": {"on_each_member's_sign": {"agree": 4, "disagree": 0}, "on_each_pair's_order": {"agree": 5, "disagree": 0, "too_close_to_tell": 1}, "mean_difference": 13.7, "mean_absolute_difference_as_percent_of_the_mean_size": 10.0, "mean_absolute_difference_in_changes_between_members_as_percent_of_their_mean_size": 4.9}}}]}